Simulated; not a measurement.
{"formula": "K3Mo2O7Br", "space_group": "P6_3/mmc", "property": "spin–orbit splittings at the band edges", "method": {"name": "r²SCAN with spin–orbit coupling", "program": "dft", "known_error": "In our tests on 11 semiconductors with no atom heavier than tellurium, r²SCAN's split-off energies were typically 5% under the measured ones (in Carrier and Wei, arXiv:cond-mat/0403409), while its gaps are usually too narrow, and its spin splittings have had only one test against measurement (Sakano et al., arXiv:1205.3005)."}, "notes": ["The bands, and so the gap, were made self-consistent with spin–orbit coupling, with no atom moved.", "The crystal has an inversion, which with time reversal keeps every level twofold, so no band's spins are split.", "Coordinates of k are in the reciprocal axes of the conventional cell.", "The remaining notes are on the crystal's structure and ground state.", "In a wide-gap oxide of Ti, V, Nb, Ta, Mo or W, the gap in r²SCAN is typically 0 to 15% below the measured edge of absorption, by our tests."], "structure": {"cell": {"a": 5.997, "c": 15.626}, "sites": [["K", "2c", "1/3", "2/3", 0.25], ["K", "4f", "1/3", "2/3", 0.5409], ["Mo", "4e", 0, 0, 0.13], ["O", "2b", 0, 0, 0.25], ["O", "12k", 0.157, 0.314, 0.0917], ["Br", "2d", "1/3", "2/3", 0.75]], "relaxed_in": "r²SCAN", "starting_structure": "a calculated one from the Materials Project"}, "values": {"r²SCAN_gap_without_the_coupling_eV": 3.5, "r²SCAN_gap_with_the_coupling_eV": 3.41, "valence_top_at": "near k = (0.42, 0.13, 0)", "conduction_bottom_at": "M", "valence_spin_splitting_meV": 0, "valence_spin_splitting_coefficient_α_eV_Å": 0, "conduction_spin_splitting_meV": 0, "conduction_spin_splitting_coefficient_α_eV_Å": 0}, "ground_state": {"method": "r²SCAN", "program": "dft", "energy_above_hull_meV_per_atom": 12, "magnetic_order": "none"}, "notes_on_the_results": {"notes": ["Without the coupling, neither edge is a threefold level that lies clear of the other bands, so no split-off energy is given."]}, "run_times": {"this_property": ["r²SCAN+SOC single point with band energies (26 atoms, 32 k-points, with a search for the band edges over many further k-points): 22 s on 16 vCPUs (AMD EPYC)."]}}